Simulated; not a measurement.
{"material": "amorphous Ge₄₂S₃₈Te₂₀", "nominal_atomic_percent": {"Ge": 42.0, "S": 38.0, "Te": 20.0}, "how_its_cells_were_made": "A learned potential (a NEP) cooled 6 melts of about 100 atoms (starting temperature 1200 K) at 0.7 K/ps, under 0.3 GPa, and another, PET-MAD, annealed them. VASP, in r²SCAN+rVV10 without spin, then relaxed each glass's atoms and volume at 0 K. The melts were cooled under a load, which was chosen to bring six trial glasses near their measured densities. So fast a quench leaves more disorder than a real glass has, and the composition may really crystallise or unmix.", "cell": "Number 5 of 6. One cell's values scatter about the glass's.", "atoms_in_the_cell": {"Ge": 42, "S": 38, "Te": 20}, "structure": {"method": "A learned potential's quench, last relaxed in r²SCAN+rVV10 by our DFT code.", "cubic_cell_side_angstrom": 14.072, "positions_angstrom": {"Ge": [[3.78, 8.95, 6.19], [11.85, 3.67, 4.85], [12.48, 10.34, 10.16], [12.11, 5.42, 8.11], [0.75, 9.99, 1.91], [4.49, 10.63, 9.51], [6.85, 4.06, 1.06], [0.92, 1.84, 5.13], [10.3, 9.53, 2.17], [11.23, 9.54, 6.35], [5.58, 7.16, 13.86], [8.95, 5.37, 11.47], [12.69, 6.96, 0.91], [12.62, 5.78, 11.8], [4.45, 0.87, 9.33], [13.53, 7.53, 4.9], [7.56, 13.45, 9.14], [4.0, 2.87, 7.98], [8.68, 12.23, 3.34], [10.83, 4.3, 0.51], [0.08, 1.97, 1.75], [9.59, 12.43, 11.96], [5.84, 8.72, 3.31], [7.5, 12.95, 0.18], [1.23, 13.03, 3.3], [8.72, 11.94, 6.99], [9.82, 2.74, 7.93], [2.66, 12.39, 0.02], [12.38, 3.69, 2.36], [5.13, 6.9, 9.57], [9.53, 6.35, 7.03], [12.08, 12.48, 8.82], [12.12, 7.96, 9.2], [0.92, 13.23, 10.88], [1.44, 3.16, 10.73], [1.73, 8.77, 8.93], [6.8, 1.09, 2.87], [4.44, 9.16, 1.13], [6.02, 0.65, 6.28], [2.62, 6.33, 3.3], [5.72, 8.05, 7.39], [1.43, 1.44, 13.75]], "S": [[11.92, 3.27, 8.71], [2.88, 10.45, 7.64], [5.41, 0.01, 4.24], [11.96, 3.83, 12.65], [8.89, 0.39, 3.26], [5.73, 2.86, 6.54], [2.17, 8.28, 1.66], [7.79, 11.16, 5.07], [13.69, 5.55, 2.31], [4.82, 6.61, 3.3], [1.61, 2.78, 3.26], [4.33, 10.12, 4.44], [0.6, 11.38, 0.25], [6.68, 3.3, 3.19], [4.79, 13.44, 7.64], [1.75, 13.86, 5.32], [12.67, 9.08, 1.62], [13.86, 7.09, 13.11], [12.77, 1.71, 5.5], [13.48, 13.99, 2.49], [3.9, 5.72, 13.59], [3.14, 13.0, 2.19], [4.15, 10.66, 13.58], [6.11, 0.58, 0.77], [10.82, 6.94, 11.12], [9.62, 13.56, 13.91], [10.52, 6.53, 0.66], [6.42, 9.91, 8.43], [7.27, 6.25, 1.01], [7.29, 11.41, 1.78], [10.79, 11.64, 3.0], [3.66, 8.45, 10.42], [13.3, 8.87, 6.87], [9.8, 3.72, 5.68], [13.14, 5.3, 5.92], [0.61, 10.93, 3.91], [1.54, 3.61, 12.92], [8.16, 0.28, 6.88]], "Te": [[7.07, 11.66, 12.05], [13.38, 0.42, 12.44], [11.44, 12.19, 6.21], [0.31, 5.65, 9.9], [9.69, 8.87, 8.39], [1.67, 3.4, 7.06], [8.83, 2.79, 14.06], [6.72, 1.56, 10.44], [10.18, 0.04, 9.96], [0.22, 13.79, 8.46], [7.0, 7.42, 11.45], [7.14, 6.74, 5.76], [11.32, 10.64, 12.46], [0.93, 10.54, 10.97], [3.37, 13.9, 11.5], [8.19, 4.85, 8.9], [10.54, 7.98, 4.42], [4.09, 4.48, 10.07], [4.73, 3.45, 13.79], [2.15, 6.96, 6.06]]}}, "density": {"method": "The volume that VASP's r²SCAN+rVV10 gave after the learned potential's quench.", "known_error": "It was about 4% under the measured density in 32 chalcogenide glasses and films.", "g_per_cm3": 4.06}, "thermal_conductivity": {"method": "Calculated by the harmonic theory of Allen and Feldman, in r²SCAN+rVV10 without spin, by our plane-wave PAW DFT code. That relaxed the cell's atoms again at its volume, to 0.003 eV/Å, and found its force constants by perturbation theory, at 300 eV and Γ. They were interpolated to 4×4×4 wavevectors, with the long-ranged forces of the Born charges. A mode's diffusivity sums its couplings to the others by the heat flux, and we gave that sum's delta function a Gaussian's standard deviation of 0.48 meV, which is four spacings of the lower half of the modes. The modes have Bose–Einstein statistics, and the structure is frozen at every temperature. Anharmonicity, the long free paths of sound waves, any electrons' heat and a film's interfaces are left out.", "known_error": "It usually reads low, and it failed its check on changes. For about 35 chalcogenide glasses and films at room temperature, it gave a median of about 0.75 of the measured value, and 0.6 to 1.15 for eight in ten. Most bulk selenides read about 0.7, as did Ge₂Sb₂Te₅, the best-measured film, while one laboratory's films and two Te-rich glasses mostly read high. It followed the changes among bulk Ge–Ga–Se glasses, but among like tellurides it did worse than assuming none. Other temperatures are unchecked, and many such glasses soften or crystallise below 600 K.", "at_300_k_w_per_m_k": 0.186, "along_x_y_and_z_at_300_k_w_per_m_k": [0.161, 0.18, 0.216], "by_temperature_w_per_m_k": {"100 K": 0.161, "150 K": 0.174, "200 K": 0.18, "250 K": 0.184, "300 K": 0.186, "400 K": 0.188, "500 K": 0.189, "600 K": 0.189}}, "dielectric_response": {"method": "Perturbation theory in r²SCAN+rVV10 by our DFT code, on one shifted k-point, with the ions' part from the harmonic modes at Γ. One soft mode can dominate that part in a cell.", "known_error": "These weren't checked against measurements, and defect levels in a quenched cell's gap can inflate them. In 99 chalcogenide cells the electronic constant was a median 6% above that of a method in VASP, and the static one 9%. In this cell, the program warned that the k-points may be too few for this response.", "electronic_dielectric_constant": 9.54, "static_dielectric_constant": 18.2, "mean_born_charges_e": {"Ge": 2.24, "S": -1.9, "Te": -1.1}}, "run_times": ["r²SCAN+rVV10 relaxation, perturbation theory with a field and Allen–Feldman sums in our DFT code (100 atoms): 818 s on 16 vCPUs (AMD EPYC)."]}